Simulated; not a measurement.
{"formula": "Sc4W2Sn3C3", "space_group": "C2/c", "property": "orbital make-up of the electronic states", "method": {"name": "r²SCAN, with Löwdin's projections of the states", "program": "our DFT code", "known_error": "In our tests on 61 crystals, our DFT code and VASP agreed within 0.05 eV on a centre and 1 point on a share nine times in ten, but another choice of orbitals often changes a share by 10 to 60% of itself, and typically moves a centre by 0.1 eV, or by 0.3 for an early metal's d and 0.7 for a metal's p."}, "notes": ["Our DFT code projects the states on free atoms' orbitals, made orthogonal by Löwdin's method, and our own script averages over energy, so counts and shares are approximate.", "A shell's centre is the mean energy of the middle 80% of its filled states, over all its element's atoms, and its marks are the means around their 10% and 90% points. Its count includes its share of the bonds, so a formally empty shell has one too.", "Energies are from the Fermi level, and states are counted down to −17 eV. A shell may have gaps between its marks, so its centre is a mean and needn't be a level. Weight in a distant band can pull a mark far out, and the centre too.", "Densities of states are of both spins, and are converged to about 5%, except beside narrow peaks and in dips. Those at the Fermi level are averaged over about 0.1 eV, so beside a steep edge they take in its tail.", "The rest of the states lies in shells that aren't named, such as most elements' outer s, or in no orbital, as between the atoms. Most metals' empty p shells aren't projected on, so their neighbours' counts and shares take in part of that weight.", "The d shell of Sc is wide enough to take in part of the neighbours' states, so its weight in the filled states and at the Fermi level can be too high.", "These states are calculated without spin–orbit coupling, which would split Sn 5p and W 5d."], "values": {"filled_shells": {"Sc 3d": {"electrons_per_atom": 1.9, "centre_eV": -2.74, "lower_mark_eV": null, "upper_mark_eV": -0.6}, "W 5d": {"electrons_per_atom": 4.9, "centre_eV": -3.29, "lower_mark_eV": null, "upper_mark_eV": -0.7}, "Sn 5s": {"electrons_per_atom": 1.5, "centre_eV": -7.75, "lower_mark_eV": -10.4, "upper_mark_eV": -3.4}, "Sn 5p": {"electrons_per_atom": 2.8, "centre_eV": -3.37, "lower_mark_eV": null, "upper_mark_eV": -1.2}, "C 2p": {"electrons_per_atom": 3.3, "centre_eV": -3.89, "lower_mark_eV": -5.4, "upper_mark_eV": -2.2}}, "states_at_the_fermi_level_per_eV_per_atom": 0.24, "mean_states_per_eV_per_atom_in_ranges_from_the_fermi_level": {"−1.5 to 0 eV": 0.35, "−0.3 to 0 eV": 0.29, "0 to 0.3 eV": 0.26, "0 to 1.5 eV": 0.48}, "shares_at_the_fermi_level_percent": {"W 5d": 38, "Sc 3d": 32, "Sn 5p": 16, "C 2p": 7, "Sn 5s": 2, "the rest": 5}, "states_at_the_fermi_level_per_eV_per_atom_of_its_element": {"Sc 3d": 0.23, "W 5d": 0.55, "Sn 5s": 0.019, "Sn 5p": 0.15, "C 2p": 0.062}}, "structure": {"cell": {"a": 9.836, "b": 5.712, "c": 14.387, "beta": 102.94}, "sites": [["Sc", "8f", 0.1117, 0.0738, 0.0876], ["Sc", "8f", 0.2162, 0.0896, 0.4123], ["W", "8f", 0.0662, 0.4104, 0.9262], ["Sn", "4e", 0, 0.8859, 0.25], ["Sn", "8f", 0.1541, 0.4315, 0.2487], ["C", "4c", 0.25, 0.25, 0], ["C", "8f", 0.0781, 0.2651, 0.5]], "relaxed_in": "r²SCAN", "starting_structure": "a calculated one from the Open Quantum Materials Database"}, "ground_state": {"method": "r²SCAN", "program": "our DFT code", "energy_above_hull_meV_per_atom": 0, "magnetic_order": "none"}, "notes_on_the_results": {"notes": ["Part of Sc 3d lies far down, among the s bands, which pull its lower mark down to −7.8 eV, so that isn't given as a value.", "Part of W 5d lies far down, among the s bands, which pull its lower mark down to −7.5 eV, so that isn't given as a value.", "Part of Sn 5p lies far down, among the s bands, which pull its lower mark down to −7.8 eV, so that isn't given as a value.", "Within 1.5 eV of the Fermi level the density of states, per eV and atom and averaged over about 0.1 eV, is highest (0.65) at +1.10 eV. Within 1.5 eV of the Fermi level it is lowest (0.23) at +0.10 eV."]}, "run_times": {"this_property": ["Our DFT code, r²SCAN single point with density of states (24 atoms, 147 k-points, 980-point k-mesh for the density of states): 2.5 min on 16 vCPUs (Intel Xeon)."]}}